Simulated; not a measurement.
{"formula": "Sc2IO6", "space_group": "P4_2/mnm", "property": "band gap", "method": {"name": "HSE06, without phonons or spin–orbit coupling, but for the values that name the coupling", "program": "dft", "known_error": "In our tests HSE06 closed several narrow gaps, of up to 0.3 eV, and an optical one of 0.75 eV. A zero can also be false where the real crystal has a lower symmetry."}, "notes": ["The calculation keeps the crystal's symmetry, so it could miss a gap that needs orbitals or charges to order, or atoms to pair."], "structure": {"cell": {"a": 4.782, "c": 9.585}, "sites": [["Sc", "4e", 0, 0, 0.3336], ["I", "2a", 0, 0, 0], ["O", "4f", 0.2947, 0.2947, 0], ["O", "8j", 0.3096, 0.3096, 0.3417]], "relaxed_in": "r²SCAN", "starting_structure": "a calculated one from the Alexandria database"}, "values": {"band_gap_eV": 0.0, "band_gap_with_spin_orbit_eV": 0.0}, "ground_state": {"method": "r²SCAN", "program": "dft", "energy_above_hull_meV_per_atom": 71, "band_gap_eV": 0.0, "band_gap_with_spin_orbit_eV": 0.0, "magnetic_order": "none"}, "notes_on_the_results": {"notes": ["When HSE06 is made self-consistent with spin–orbit coupling, there is still no gap."]}, "run_times": {"this_property": ["HSE06 single point with band energies (18 atoms, 64 k-points, bands at 2 k-points): 36 s on 16 vCPUs (Intel Xeon).", "r²SCAN+SOC single point with band energies (18 atoms, 128 k-points, with a search for the band edges over many further k-points): 15 s on 16 vCPUs (Intel Xeon).", "HSE06+SOC single point (18 atoms, 64 k-points): 7.6 min on 16 vCPUs (Intel Xeon).", "Together these used 2.3 vCPU-hours."]}}